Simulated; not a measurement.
{"formula": "Ti3O3N2", "space_group": "Cm", "property": "point defect", "of": {"defect": "O vacancy", "site": ["O", "2a", 0.9099, 0, 0.559]}, "method": {"name": "DD-RSH-CAM supercell at one k-point, with the atoms held where r²SCAN left them after a search in PBEsol, and corrected for its size", "program": "Our DFT code for the hybrid's energies, with VASP 6.6.1 for the search and the defect's orbitals, our DFT code for the band gap and the permittivities, and pydefect 0.10.1 for the correction", "known_error": "Seven anion vacancies' levels were 0.2 eV from measured ones on average. Those checks against measurement, and any on this hybrid's levels in the notes, took its energies from VASP, and weren't repeated with our DFT code's, which are used here."}, "notes": ["The remaining notes are on the crystal's structure and ground state.", "The gap in r²SCAN is typically 20 to 30% too narrow, by our tests."], "caution": "Some of these results are doubtful; see the notes after them.", "structure": {"cell": {"a": 9.812, "b": 3.777, "c": 9.899, "beta": 90.57}, "sites": [["Ti", "2a", 0, 0, 0], ["Ti", "2a", 0.0079, 0, 0.3932], ["Ti", "2a", 0.0652, 0, 0.6951], ["Ti", "2a", 0.675, 0, 0.1936], ["Ti", "2a", 0.7204, 0, 0.4966], ["Ti", "2a", 0.73, 0, 0.8882], ["O", "2a", 0.1121, 0, 0.1842], ["O", "2a", 0.5503, 0, 0.0184], ["O", "2a", 0.6155, 0, 0.6898], ["O", "2a", 0.8186, 0, 0.3256], ["O", "2a", 0.909, 0, 0.8215], ["O", "2a", 0.9099, 0, 0.559], ["N", "2a", 0.1694, 0, 0.8663], ["N", "2a", 0.1708, 0, 0.5209], ["N", "2a", 0.5591, 0, 0.3649], ["N", "2a", 0.8192, 0, 0.0599]], "relaxed_in": "r²SCAN", "starting_structure": "a calculated one from the Alexandria database"}, "values": {"host_band_gap_eV": 3.47, "stable_charges": [2, 1, 0], "further_charges_may_be_stable": true, "transition_levels": [{"charges": "+2/+1", "above_valence_band_eV": 2.75, "below_conduction_band_eV": 0.73}, {"charges": "+1/0", "above_valence_band_eV": null, "below_conduction_band_eV": null}]}, "ground_state": {"method": "r²SCAN", "program": "our DFT code", "energy_above_hull_meV_per_atom": 36, "magnetic_order": "none"}, "notes_on_the_results": {"notes": ["Charges from +2 to 0 were calculated, in a supercell of 80 atoms whose images lie 9.8 Å apart. There, at one mean-value k-point, away from Γ, VASP relaxed seven defect structures with PBEsol, and then, with r²SCAN, the best at each charge that the defect held. A relaxation stops, often at its first step in the second functional, once it is predicted to gain under 4 meV more in the first or 8 meV in the second, and that gain is counted. One that runs out of steps may have up to 50 meV left. The size correction (after Kumagai and Oba) uses a static permittivity of 26 to 57 by axis. Of three sites it is on the one that is lowest at a charge of +2, by 0.91 and 1.00 eV in PBEsol. Its other charges were started only there, and on another site its levels may differ. Of the six sites that O has, only three were calculated.", "VASP then ran DD-RSH-CAM on two of the defect's structures and on the perfect cell, with the atoms held. Those are the states that were stable in r²SCAN or might become so, and the hybrid hasn't tested any other charge. The valence-band top is the perfect cell's highest level, moved by r²SCAN's step from its k-point to the true top, and the gap of 3.5 eV is DD-RSH-CAM's by our DFT code. DD-RSH-CAM's share of exact exchange falls from 100% at short range to 13% at long range, which is the inverse of the crystal's electronic permittivity, and is half way between at 0.3 Å. Where a band edge is made of d levels whose shell isn't full, DD-RSH-CAM's gap can be far too wide: by 1 to 3 eV in the monoxides from MnO to NiO (Liu et al., 2020, J. Phys.: Condens. Matter 32, 015502). In our tests it is 0.7 eV too wide in TiO₂, whose shell is empty, and in LiCoO₂, whose cobalt has no moment, it is 6.5 eV where HSE06 gives 4.2. Our DFT code then ran each of VASP's DD-RSH-CAM supercells again, with its own PAW files, starting from VASP's spins, and sought no other spin. The hybrid's energies and forces, the potentials for its size corrections and the perfect cell's levels are all our DFT code's. VASP's runs give only the shapes and heights of the defect's orbitals, which decide whether a state counts, and the atoms' shares of the spin.", "As the Fermi level rises through the gap, the defect's charge goes from +2 to +1, then 0. (+2/+1) lies 2.75 eV above the valence-band top and 0.73 eV below the conduction-band bottom. (+1/0) isn't settled: at a charge of 0, a further electron may well be held like the one before it, but this method can't show by how much. It isn't known whether the defect can turn negative.", "Counting from the valence-band top, the study from r²SCAN's energies, in HSE06's gap of 3.0 eV, has (+2/+1) at 2.49 eV; (+1/0) not settled. That puts (+2/+1) 0.49 eV below HSE06's conduction-band bottom. That study's energy at a charge of +1 isn't plain r²SCAN's, whose self-interaction tends to spread a carrier. The trapped electron's energy is taken from its orbital, as calculated in the same structure without that carrier. Not all of that study's levels are settled.", "At a charge of +2, its 3 nearest Ti (at first 1.91 to 2.02 Å away) move about 0.25 Å outwards. At a charge of +1, with one unpaired electron and 67% of the atoms' spin on two Ti, its 3 nearest Ti (at first 1.91 to 2.02 Å away) move about 0.25 Å outwards.", "At a charge of +1, DD-RSH-CAM leaves a force of 1.1 eV/Å, net of any in the perfect cell, on an atom, so that state might gain up to some tenths of an eV by relaxing. With self-interaction taken out, the study in r²SCAN traps an electron 0.49 eV from the conduction-band bottom, at a charge of +1. Methods can differ by half an eV or more on such a carrier, even on one structure.", "The study in r²SCAN has these doubts, which the hybrid hasn't tested. With the Fermi level at the valence-band top, N on O's site and a distant vacancy of N together cost 4.0 eV less, so there this vacancy may turn into such a pair.", "The remaining notes are on the crystal's structure and ground state.", "Another structure of this formula, one from the Materials Project in space group Cm too but with its atoms arranged differently, lies 26 meV per atom below the crystal."]}, "run_times": {"this_property": ["Our DFT code, r²SCAN DFPT permittivity and Born charges with their ground state (16 atoms, 80 k-points, further k-points of its own for the field's response): 43 s on 16 vCPUs (Intel Xeon).", "Our DFT code, RPA@r²SCAN dielectric matrix at one q-point with its ground state (16 atoms, 4 k-points, 765 empty bands, 150 eV screening cutoff): 10 s on 16 vCPUs (AMD EPYC).", "Our DFT code, DD-RSH-CAM single point (16 atoms, 60 k-points): 2.0 min on 16 vCPUs (Intel Xeon).", "Our DFT code, DD-RSH-CAM's screened stand-in single point with band energies (16 atoms, 60 k-points, bands at 4 k-points): 2.7 min on 16 vCPUs (Intel Xeon).", "Our DFT code, r²SCAN single point (16 atoms, 48 k-points): 12 s on 4 vCPUs (AMD EPYC).", "Our DFT code, HSE06 single point with band energies (16 atoms, 60 k-points, bands at 4 k-points): 2.1 min on 16 vCPUs (AMD EPYC).", "Our DFT code, r²SCAN single point with band energies (16 atoms, 108 k-points, bands at 4 k-points): 21 s on 4 vCPUs (AMD EPYC).", "Our DFT code, r²SCAN DFPT Γ-point phonons, permittivity and Born charges with their ground state (16 atoms, 80 k-points, further k-points of its own for the field's response): 61 s on 16 vCPUs (AMD EPYC).", "pydefect, finite-size charge corrections, 14 runs: 2 to 4 s each on 4 vCPUs, summing to 40 s.", "Our DFT code, DD-RSH-CAM single point of a supercell, 3 runs (1 k-point): from 2.3 min (80 atoms) to 32 min (79 atoms, spin-polarised) on 4 vCPUs (Intel Xeon), summing to 42 min.", "Its runs, timed or not, include those on the perfect crystal, and the semilocal search for the defect's structures."]}}